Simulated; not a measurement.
{"material": "amorphous SiO₂", "defect": "B in place of Si", "method": "These results are calculated by density functional theory, in the hybrid HSE06 unless a key names another functional. The film is modelled by 6 periodic cells, with no surface, which were chosen from 12 for a low energy, a wide gap and few dangling bonds. First the learned potential PET-MAD-S 1.6 quenched them from the melt at about 80 K/ps, with springs to keep hot anions from pairing. r²SCAN then aged each by keeping whichever of over 100 local disturbances lowered it, and r²SCAN+rVV10 relaxed it to zero stress. Plain r²SCAN then relaxed its atoms once more. Each site is a random Si atom of a cell. The film only relaxes about the defect, and isn't melted or annealed with it, so an impurity that was there during growth may be bonded otherwise. Our plane-wave PAW DFT code relaxed each charge at fixed volume and spin, first in r²SCAN (500 eV) from distorted starts and from the neighbouring charges' structures, and then in HSE06 (450 eV) from the best of those, at the k-point (¼, ¼, ¼), with Γ too for the band edges. Spin–orbit coupling and zero-point motion are left out. Charged cells have Kumagai and Oba's correction, and vertical levels that of Gake et al., both in our own code, with the film's dielectric constants from perturbation theory in r²SCAN, at Γ in one to three of its cells.", "known_error": "In our tests, mostly on vacancies, H and main-group guests in oxides and nitrides, a site's thermodynamic level in HSE06 moved by 0.05 eV in VASP at the same structures (root mean square), by 0.2 in a cell four times as large, and by 0.2 with 60% more starts, which moved a mean of six sites by 0.1. Most hardly moved, and a few by 1 eV or more. Those starts moved HSE06's vertical levels by 0.4 eV, and formation energies in both HSE06 and r²SCAN by 0.2, apart from two sites in Si₃N₄. Where we compared them, HSE06's gaps of such cells lay from about 1.5 eV under measured ones (SiO₂ and AlN) to about 1 over (Nb₂O₅), so whether a level near an edge is in a real film's gap isn't settled.", "check_against_measurements": "In HSE06, eleven vertical levels in amorphous oxides were 0.9 eV from measured absorption, photoemission and detrapping energies (root mean square), which misses our bar of 0.6, though an absorption also has the attraction that these leave out. The error in a change was 1.2 eV, against 2.1 for predicting none. HSE06's thermodynamic levels in two silicate glasses failed against redox potentials in melts: under 80% of pairs were in order, and changes were worse than predicting none. A melt compensates each charge and these cells don't, and the errors follow the defect's charge, by about 1 eV for each unit.", "warnings": ["Some of these results are doubtful; see the notes after them."], "definitions": "A level is the Fermi level at which two relaxed charges are equal in energy, whatever barrier lies between them. A vertical level keeps the atoms of its first charge, and has no attraction between electron and hole. Each method's edges are its own highest filled and lowest empty levels of the same cell with nothing added. They can be tail states, and they and the film's own traps can lie on the miscoordinated atoms that a fast quench leaves. U is the level at which a charge gains an electron less that at which it loses one. It is given only at sites where every carrier is on or beside the defect, and the spin on the B changes in both steps with no bond between anions made or broken, so its mean needn't be the difference of the mean levels. A carrier counts as spread if under about half of it lies in a sphere of 15 atoms' volume. So small a cell can't hold a shallow, hydrogen-like state. A state with no unpaired electron is spin-restricted. Each method has its own state of each charge, which is the lowest that it found, except that one with a spread carrier has to be 0.7 eV lower to count, and one with a carrier trapped elsewhere 0.5 eV. Charges that weren't tried can be lower, as the film itself can trap further carriers. A bond is any contact within 0.45 Å of the covalent radii's sum that no third atom bridges at over 80°. Formation energies have the Fermi level at the method's own valence edge, and exchange atoms with α-rhombohedral B and Si. They leave out what the glass itself gained, where undoing the defect shows a gain. If the B held all the change, its formal valence would be the charge plus 4. An atom's spin or share is that in its Voronoi cell.", "charges_tried": ["0", "−1"], "site": "4 of 6", "place_angstrom": [7.95, 9.63, 0.71], "bonds_of_the_Si_that_was_there_in_r2scan": "O at 1.61, O at 1.62, O at 1.62, O at 1.63 Å", "the_host_cells_atoms_by_number_of_bonds_in_r2scan": {"O": {"2": 72}, "Si": {"4": 36}}, "structure_before_relaxing_made_from_the_r2scan_host": {"lattice_angstrom": [[11.41, 0.223, 0.147], [0.223, 12.046, -0.093], [0.147, -0.094, 12.041]], "positions_angstrom": {"O1": [6.45, 6.72, 9.76], "O2": [2.23, 5.91, 9.3], "O3": [4.02, 2.93, 5.45], "O4": [10.4, 8.56, 7.47], "O5": [5.74, 7.65, 3.22], "O6": [7.11, 5.96, 4.76], "O7": [0.32, 7.21, 5.34], "O8": [8.82, 6.35, 10.98], "O9": [1.37, 2.46, 5.57], "O10": [2.19, 7.84, 0.59], "O11": [10.82, 7.59, 9.81], "O12": [8.54, 3.82, 3.38], "O13": [9.56, 9.75, 0.67], "O14": [0.62, 6.13, 2.06], "O15": [2.11, 3.49, 10.1], "O16": [2.99, 0.72, 0.73], "O17": [9.32, 1.79, 11.4], "O18": [7.53, 3.39, 10.34], "O19": [2.1, 5.39, -0.1], "O20": [8.38, 8.29, 9.2], "O21": [4.98, 0.57, 4.84], "O22": [0.73, 9.84, 1.33], "O23": [10.17, 10.09, 9.67], "O24": [11.16, 5.97, 7.54], "O25": [3.62, 11.52, 2.97], "O26": [10.0, 3.88, 6.52], "O27": [7.49, 8.54, 4.92], "O28": [10.43, 8.42, 2.69], "O29": [8.2, 3.86, 0.78], "O30": [3.13, 5.92, 2.19], "O31": [2.86, -0.24, 10.22], "O32": [2.95, 11.1, 7.57], "O33": [11.42, 5.29, 10.76], "O34": [10.65, 7.32, 0.34], "O35": [8.27, 2.16, 5.46], "O36": [7.47, 8.48, 11.68], "O37": [3.11, 10.21, 0.08], "O38": [9.35, 5.94, 2.15], "O39": [6.85, 1.59, 12.06], "O40": [8.44, 2.44, 8.03], "O41": [0.8, 11.22, 8.96], "O42": [5.89, 10.27, 3.75], "O43": [2.76, 7.3, 4.4], "O44": [5.35, 11.64, 11.32], "O45": [9.19, 6.81, 5.99], "O46": [11.1, 11.71, 11.49], "O47": [2.26, 4.69, 4.49], "O48": [6.73, 4.58, 8.16], "O49": [2.59, 4.38, 7.09], "O50": [1.54, 11.88, 5.49], "O51": [7.61, 9.15, 2.22], "O52": [5.39, 0.44, 1.81], "O53": [3.8, 2.08, 2.99], "O54": [6.28, 2.6, 3.87], "O55": [11.81, 1.99, 10.95], "O56": [10.29, 11.2, 2.79], "O57": [11.46, 3.49, 8.66], "O58": [3.84, 10.42, 5.31], "O59": [6.74, 5.4, 2.25], "O60": [1.11, 9.35, 10.81], "O61": [11.14, 1.33, 4.03], "O62": [2.44, 7.03, 6.97], "O63": [10.72, 1.42, 1.46], "O64": [1.68, 9.3, 5.96], "O65": [4.7, 5.42, 4.09], "O66": [1.8, 1.4, 8.53], "O67": [9.22, 4.8, 8.84], "O68": [4.54, 5.96, 8.07], "O69": [8.6, 1.27, 3.06], "O70": [7.46, 11.13, 0.4], "O71": [6.77, 7.05, 7.12], "O72": [10.57, 1.37, 6.57], "Si73": [7.89, 2.45, 3.93], "Si74": [8.23, 4.77, 2.11], "Si75": [3.82, 0.72, 2.11], "Si76": [6.12, 0.23, 0.39], "Si77": [1.97, 6.35, 1.17], "Si78": [8.0, 2.65, 11.69], "Si79": [2.95, 5.78, 7.85], "Si80": [3.76, 11.54, 11.54], "Si81": [0.41, 1.15, 5.37], "Si82": [2.25, 11.88, 8.77], "Si83": [7.95, 3.77, 8.85], "Si84": [1.83, 7.72, 5.65], "Si85": [2.46, 10.69, 6.08], "Si86": [10.61, 7.2, 6.61], "Si87": [1.05, 2.46, 9.49], "Si88": [10.56, 6.99, 1.92], "Si89": [4.66, 11.19, 4.19], "Si90": [10.52, 4.55, 7.9], "Si91": [2.54, 3.59, 5.66], "Si92": [9.93, 8.66, 9.0], "Si93": [10.43, 6.55, 10.97], "Si94": [10.15, 0.79, 2.86], "Si95": [11.5, 10.68, 10.33], "Si96": [10.6, 9.87, 1.92], "Si97": [6.05, 6.09, 3.54], "Si98": [10.74, 1.23, 11.89], "Si99": [1.75, 9.32, 0.18], "Si100": [3.17, 5.84, 3.8], "Si101": [6.7, 8.92, 3.54], "Si102": [7.73, 7.46, 10.43], "Si103": [1.66, 4.98, 10.49], "Si104": [4.8, 2.09, 4.31], "Si105": [9.32, 2.41, 6.65], "Si106": [7.63, 7.13, 5.74], "Si107": [6.13, 6.09, 8.27], "B108": [7.95, 9.63, 0.71]}}, "gap_in_hse06_ev": 7.47, "gap_in_r2scan_ev": 6.37, "levels": [{"charges": "0/−1", "above_valence_edge_in_hse06_ev": 2.63, "below_conduction_edge_in_hse06_ev": 4.84, "above_valence_edge_in_r2scan_ev": 1.41, "notes_on_hse06": ["Here a carrier lies mainly on the film's atoms beyond the defect's first neighbours at charge 0, in a trap that the film has anyway or that the defect made."]}], "vertical_levels": [{"from_charge": "−1", "to_charge": "0", "above_valence_edge_in_hse06_ev": 0.9, "below_conduction_edge_in_hse06_ev": 6.57}], "states_in_hse06": [{"charge": "0", "unpaired_electrons": 1, "carriers": "some trapped elsewhere in the film", "lowest_of_the_charges_tried_at_fermi_levels": "below 2.63 eV", "formation_energy_in_r2scan_ev": 4.58, "bonds_of_the_added_B": "O at 1.36, O at 1.36, O at 1.38 Å", "atoms_with_most_spin": [{"atom": "O22", "spin": 0.92, "from_the_added_atom_angstrom": 5.3, "bonds": "Si at 1.66 Å"}], "other_minima": [{"uncorrected_energy_over_this_in_hse06_ev": 0.61, "unpaired_electrons": 1, "carriers": "on or beside the defect"}, {"uncorrected_energy_over_this_in_hse06_ev": 0.7, "unpaired_electrons": 1, "carriers": "on or beside the defect"}], "unpaired_electrons_tried_in_either_method": [1], "starts": {"HSE06": 4, "r²SCAN": 10}, "largest_force_ev_per_angstrom": 0.04, "relaxed_positions_of_atoms_that_moved_over_0.15_angstrom": {"O2": [2.05, 5.89, 9.16], "O3": [4.05, 3.0, 5.28], "O5": [6.39, 7.9, 3.15], "O9": [1.4, 2.49, 5.36], "O10": [2.09, 8.05, 0.81], "O13": [8.9, 9.35, 0.91], "O16": [3.14, 0.57, 0.67], "O17": [9.43, 2.02, 11.35], "O18": [7.43, 3.27, 10.33], "O19": [2.08, 5.68, -0.23], "O22": [1.44, 10.58, 1.42], "O27": [7.32, 8.59, 5.5], "O36": [7.33, 8.68, 11.42], "O37": [3.38, 10.1, -0.21], "O39": [7.02, 1.52, 12.17], "O41": [0.78, 11.24, 9.13], "O42": [5.94, 10.32, 3.99], "O43": [2.62, 7.41, 4.27], "O44": [5.5, 11.74, 11.1], "O45": [9.14, 6.78, 6.21], "O46": [10.83, 11.74, 11.53], "O47": [2.4, 4.78, 4.38], "O48": [6.62, 4.42, 8.22], "O51": [8.33, 9.78, 3.42], "O52": [5.52, 0.14, 1.69], "O53": [3.97, 1.94, 2.86], "O55": [11.92, 1.89, 11.0], "O56": [10.33, 11.12, 2.47], "O60": [1.0, 9.47, 11.08], "O61": [11.16, 1.17, 3.97], "O62": [2.52, 7.0, 6.85], "O65": [4.78, 5.91, 4.04], "O68": [4.43, 5.81, 8.21], "O70": [7.59, 11.04, 0.08], "O71": [6.66, 6.85, 7.26], "Si75": [3.98, 0.54, 2.04], "Si76": [6.26, 0.14, 0.26], "Si80": [3.93, 11.52, 11.39], "Si91": [2.56, 3.62, 5.51], "Si95": [11.41, 10.72, 10.46], "Si96": [9.52, 9.71, 2.37], "Si97": [6.25, 6.33, 3.54], "Si99": [1.93, 9.52, 0.24], "Si100": [3.21, 6.01, 3.71], "Si101": [6.99, 9.14, 4.02], "Si106": [7.58, 7.07, 5.99], "Si107": [6.02, 5.92, 8.4], "B108": [7.87, 9.71, 0.11]}}, {"charge": "−1", "unpaired_electrons": 0, "lowest_of_the_charges_tried_at_fermi_levels": "above 2.63 eV", "formation_energy_in_r2scan_ev": 5.99, "correction_included_in_hse06_ev": 0.47, "bonds_of_the_added_B": "O at 1.45, O at 1.47, O at 1.48, O at 1.51 Å", "other_minima": [{"uncorrected_energy_over_this_in_hse06_ev": 0.1, "unpaired_electrons": 0}, {"uncorrected_energy_over_this_in_hse06_ev": 0.83, "unpaired_electrons": 0}], "unpaired_electrons_tried_in_either_method": [0], "starts": {"HSE06": 3, "r²SCAN": 11}, "largest_force_ev_per_angstrom": 0.011, "relaxed_positions_of_atoms_that_moved_over_0.15_angstrom": {"O4": [10.24, 8.51, 7.46], "O13": [9.41, 9.65, 0.65], "O17": [9.46, 2.0, 11.37], "O20": [8.33, 8.46, 9.34], "O22": [0.57, 9.85, 1.27], "O23": [10.23, 10.21, 9.48], "O29": [8.03, 3.79, 0.8], "O31": [3.05, -0.31, 10.18], "O36": [7.47, 8.5, 11.87], "O39": [7.05, 1.32, 11.98], "O44": [5.43, 11.45, 11.41], "O55": [11.95, 1.95, 11.0], "O66": [1.98, 1.43, 8.61], "O67": [9.27, 4.65, 8.98], "O70": [7.48, 10.9, 0.59], "Si76": [6.25, 0.02, 0.46], "Si96": [10.43, 9.83, 1.87], "Si102": [7.71, 7.59, 10.59]}}], "notes_on_the_results": {"warnings": ["HSE06 often shares a hole between two O in silica, as at five of our six sites of Al there, where spin resonance finds it on one."]}}